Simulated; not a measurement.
{"formula": "C5H12ClN", "space_group": "P2_1/c", "property": "effective masses", "method": {"name": "r²SCAN+rVV10 without spin–orbit coupling or phonons, as the bare bands' conductivity masses, averaged over each edge's carriers at 300 K", "program": "The DFT code and BoltzTraP2 26.3.1"}, "notes": ["A carrier's mass is the harmonic mean over directions.", "The distance to the next band is the least at one k-point, among the states within 0.1 eV of the edge.", "Coordinates of k are in the reciprocal axes of the conventional cell.", "The remaining notes are on the crystal's structure and ground state.", "In a crystal of molecules, the gap in r²SCAN+rVV10 was typically 35 to 45% narrower than by G₀W₀ in our tests."], "values": {"electron_mass_mₑ": 7.0, "electron_masses_by_direction_mₑ": {"along b": 4.9, "at 9° from the normal to the ab plane": 5.0, "at 9° from a": 32}, "electron_density_of_states_mass_mₑ": 9.0, "effective_density_of_conduction_states_at_300_K_per_cm3": 6.8e+20, "conduction_bottom_at": "Γ", "distance_to_the_next_conduction_band_eV": 0.0, "hole_mass_mₑ": 8.9, "hole_masses_by_direction_mₑ": {"along b": 4.9, "at 17° from a": 10, "at 17° from the normal to the ab plane": 25}, "hole_density_of_states_mass_mₑ": 15, "effective_density_of_valence_states_at_300_K_per_cm3": 1.4e+21, "valence_top_at": "zone-boundary point k = (0.5, 0, −0.5)", "distance_to_the_next_valence_band_eV": 0.0}, "structure": {"cell": {"a": 6.555, "b": 15.206, "c": 8.069, "beta": 124.29}, "sites": [["C", "4e", 0.1261, 0.1517, 0.3138], ["C", "4e", 0.2375, 0.5779, 0.4498], ["C", "4e", 0.2459, 0.6322, 0.1735], ["C", "4e", 0.3063, 0.0896, 0.4809], ["C", "4e", 0.3401, 0.7256, 0.1957], ["H", "4e", 0.1086, 0.616, 0.0162], ["H", "4e", 0.1345, 0.2184, 0.3683], ["H", "4e", 0.145, 0.5718, 0.5263], ["H", "4e", 0.1615, 0.1551, 0.197], ["H", "4e", 0.1975, 0.7259, 0.6588], ["H", "4e", 0.2785, 0.0881, 0.6023], ["H", "4e", 0.283, 0.0233, 0.421], ["H", "4e", 0.3978, 0.5853, 0.2352], ["H", "4e", 0.3994, 0.7356, 0.095], ["H", "4e", 0.4288, 0.5595, 0.5198], ["H", "4e", 0.4987, 0.7364, 0.349], ["H", "4e", 0.4954, 0.1111, 0.5436], ["N", "4e", 0.1292, 0.6202, 0.2833], ["Cl", "4e", 0.1386, 0.0976, 0.8701]], "relaxed_in": "r²SCAN+rVV10", "starting_structure": "a measured one from the Crystallography Open Database"}, "ground_state": {"method": "r²SCAN+rVV10", "program": "dft", "energy_above_hull_meV_per_atom": 145, "magnetic_order": "none"}, "notes_on_the_results": {"notes": ["Two bands meet at the valence top, to within 5 meV.", "The remaining notes are on the crystal's structure and ground state.", "Its volume ends 5% smaller than in the measured structure from which it began. The calculation leaves out thermal and zero-point expansion."], "on_the_method": {"known_error": "We have no test on crystals of molecules or on bands as narrow as its electrons' and holes', whose masses depend strongly on the functional, and whose real carriers often hop as small polarons."}}, "run_times": {"this_property": ["r²SCAN+rVV10 single point with band energies, 6 runs (76 atoms, 16 k-points): from 7 s (bands at 2 k-points) to 63 s (bands at 320 k-points) on 16 vCPUs (AMD EPYC), summing to 3.7 min.", "BoltzTraP2, band interpolation and Boltzmann transport (76 atoms, 16 bands, 453 irreducible k-points): 7 s on 4 vCPUs (AMD EPYC).", "Together these used 60 vCPU-minutes."]}}